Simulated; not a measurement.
{"material": "amorphous H₅₀Si₃₀N₂₀ at 1.970 g/cm³", "nominal_atomic_percent": {"H": 50.0, "N": 20.0, "Si": 30.0}, "how_its_cells_were_made": "Learned potentials (NEPs) cooled 6 melts of about 153 atoms (starting temperature 3000 to 3300 K) at 6.6 to 29 K/ps, at the stated density. Of several coolings of each, the amorphous one of lowest energy was annealed by the learned potential PET-MAD. The amorphous ones were 6 from the NEP fitted to PBEsol. VASP, in r²SCAN+rVV10 without spin, then relaxed each glass's atoms at 0 K. Springs hindered gas molecules from forming while it was hot. The density is an input. So fast a quench leaves far more dangling bonds than a real film has, and the composition may really crystallise or unmix.", "remarks": ["Some of these results are doubtful; see the notes after them."], "cell": "Number 1 of 4. One cell's values scatter about the glass's.", "atoms_in_the_cell": {"H": 77, "N": 31, "Si": 46}, "structure": {"method": "A learned potential's quench, last relaxed in r²SCAN+rVV10 by our DFT code.", "cubic_cell_side_angstrom": 11.499, "positions_angstrom": {"H": [[5.2, 6.02, 10.57], [3.45, 1.28, 8.82], [8.6, 6.66, 1.7], [9.71, 9.56, 9.46], [4.82, 2.15, 11.16], [0.14, 1.61, 1.28], [6.09, 6.64, 6.08], [3.13, 7.36, 7.32], [8.64, 5.1, 4.92], [1.45, 10.4, 9.79], [4.39, 7.77, 9.3], [0.26, 6.1, 4.51], [5.12, 8.21, 0.05], [3.99, 3.94, 9.91], [2.21, 9.11, 5.97], [0.91, 4.34, 5.9], [1.19, 10.96, 1.07], [3.75, 9.13, 3.76], [6.41, 8.3, 4.31], [2.31, 3.0, 3.12], [1.23, 4.44, 10.8], [9.81, 7.06, 5.7], [5.17, 3.01, 8.45], [2.76, 5.9, 9.33], [3.82, 0.9, 1.43], [2.72, 3.2, 0.66], [2.62, 7.19, 11.37], [6.94, 7.03, 11.34], [3.68, 0.07, 10.69], [2.32, 0.57, 3.39], [4.89, 0.96, 7.17], [8.35, 5.05, 11.43], [11.14, 9.02, 10.9], [8.03, 8.58, 5.8], [8.11, 6.58, 6.84], [10.81, 5.05, 7.05], [11.37, 6.79, 0.15], [0.58, 7.43, 6.41], [1.82, 2.33, 10.23], [11.17, 4.82, 9.42], [2.56, 5.12, 3.1], [8.77, 3.89, 9.8], [0.65, 3.86, 1.58], [1.7, 8.0, 10.04], [1.13, 8.61, 1.19], [6.94, 4.28, 7.07], [5.48, 8.61, 2.11], [10.55, 4.22, 11.46], [6.54, 10.21, 5.05], [10.82, 3.02, 7.78], [0.29, 2.44, 3.67], [4.32, 11.11, 5.48], [8.23, 5.43, 8.95], [4.18, 6.29, 1.31], [1.15, 6.22, 8.14], [2.72, 11.26, 6.74], [1.8, 10.17, 3.71], [3.41, 9.57, 10.59], [5.84, 8.58, 7.28], [5.58, 0.84, 9.42], [4.49, 3.06, 1.76], [7.79, 2.78, 5.38], [6.42, 3.97, 10.76], [4.41, 8.34, 5.66], [9.2, 3.6, 7.16], [4.59, 5.22, 7.92], [2.27, 7.22, 2.26], [3.55, 9.96, 1.52], [4.28, 4.19, 0.3], [10.48, 2.11, 5.63], [6.47, 0.88, 5.2], [7.18, 6.24, 3.65], [8.69, 8.11, 3.71], [2.34, 6.75, 4.96], [9.27, 7.26, 10.92], [5.42, 3.01, 6.35], [3.98, 9.62, 7.52]], "N": [[3.43, 4.39, 5.39], [10.05, 8.69, 1.65], [6.02, 11.37, 0.46], [7.65, 7.96, 9.03], [8.19, 10.84, 2.37], [4.68, 6.45, 3.86], [9.29, 1.71, 3.31], [8.57, 4.14, 2.42], [5.87, 9.87, 9.63], [10.09, 11.17, 0.4], [7.9, 9.43, 0.0], [10.33, 9.33, 6.95], [11.1, 8.85, 4.37], [6.78, 1.79, 2.33], [1.0, 1.16, 8.04], [4.45, 1.92, 4.14], [0.33, 11.25, 5.65], [9.86, 0.5, 7.66], [9.07, 10.99, 5.14], [10.96, 11.17, 3.01], [2.46, 3.58, 7.95], [7.53, 10.47, 7.47], [10.19, 7.09, 8.48], [8.82, 2.21, 0.42], [5.41, 11.03, 3.11], [7.36, 1.79, 7.79], [2.11, 2.0, 5.62], [10.38, 1.86, 10.0], [8.1, 0.16, 9.94], [5.79, 4.0, 3.84], [6.29, 5.35, 1.47]], "Si": [[0.41, 10.32, 4.15], [11.34, 8.2, 0.6], [7.96, 7.9, 10.74], [2.22, 2.09, 8.84], [4.82, 3.44, 5.11], [5.23, 0.35, 4.6], [9.65, 3.26, 10.79], [8.22, 0.37, 8.22], [2.72, 6.39, 1.12], [9.56, 4.69, 3.8], [8.51, 6.7, 8.25], [10.31, 10.93, 6.38], [7.79, 10.03, 5.81], [2.65, 1.87, 3.99], [11.26, 6.0, 3.08], [10.59, 8.78, 8.56], [10.43, 2.63, 4.24], [4.52, 9.62, 2.6], [2.76, 8.8, 7.32], [11.42, 0.15, 1.42], [1.31, 9.08, 9.11], [5.51, 4.9, 11.49], [9.33, 0.03, 3.51], [10.88, 1.68, 8.38], [5.97, 5.56, 3.15], [8.39, 2.48, 2.07], [1.54, 0.61, 6.5], [10.86, 8.07, 5.87], [5.69, 1.66, 8.21], [9.07, 9.96, 1.13], [3.48, 4.74, 8.77], [6.94, 10.64, 10.72], [8.03, 5.35, 1.34], [2.14, 3.62, 6.26], [4.64, 8.83, 10.3], [6.65, 0.08, 2.06], [7.86, 3.14, 6.81], [3.17, 5.74, 4.29], [5.43, 7.48, 5.04], [9.34, 0.85, 10.94], [1.73, 4.31, 0.69], [11.26, 5.76, 8.27], [5.45, 2.7, 2.79], [10.1, 7.95, 3.23], [4.55, 0.78, 0.14], [6.71, 9.19, 8.29]]}}, "density": {"method": "It's an input.", "g_per_cm3": 1.97}, "pressure": {"method": "The static pressure at that density, in r²SCAN+rVV10 by our DFT code.", "known_error": "It was within 1.5 GPa of VASP's in 19 films. It depends on the quench, and isn't a prediction of a deposited film's stress.", "gpa": 4.7}, "thermal_conductivity": {"method": "Calculated by the harmonic theory of Allen and Feldman, in r²SCAN+rVV10 without spin, by our plane-wave PAW DFT code. That relaxed the cell's atoms again at its volume, to 0.003 eV/Å, and found its force constants by perturbation theory, at 500 eV and the k-point (¼, ¼, ¼). They were interpolated to 4×4×4 wavevectors, with the long-ranged forces of the Born charges. A mode's diffusivity sums its couplings to the others by the heat flux, and we gave that sum's delta function a Gaussian's standard deviation of 1.6 meV, which is four spacings of the lower half of the modes. The modes have Bose–Einstein statistics, and the structure is frozen at every temperature. Anharmonicity, the long free paths of sound waves, any electrons' heat and a film's interfaces are left out.", "known_error": "It failed its check, and can read far too low. For 17 films of silicon nitride, silicon and carbon at room temperature, it gave a median 0.7 of the measured value, and 0.4 to 1.0 for eight in ten. It told them apart no better than one constant does. Hydrogenated silicon came out at a third of the measured value, and a bulk diamond-like carbon at under a tenth. Three carbon films read 0.8 to 1.5 at room temperature, and 0.4 to 0.9 at 100 K.", "at_300_k_w_per_m_k": 0.578, "along_x_y_and_z_at_300_k_w_per_m_k": [0.514, 0.5, 0.719], "by_temperature_w_per_m_k": {"100 K": 0.294, "150 K": 0.395, "200 K": 0.468, "250 K": 0.528, "300 K": 0.578, "400 K": 0.653, "500 K": 0.703, "600 K": 0.737}}, "dielectric_response": {"method": "Perturbation theory in r²SCAN+rVV10 by our DFT code, on a shifted 2×2×2 mesh, with the ions' part from the harmonic modes at Γ. One soft mode can dominate that part in a cell.", "known_error": "These weren't checked against measurements, and defect levels in a quenched cell's gap can inflate them. In 16 cells the electronic constant was a median 7% above that of a method in VASP, and the static one 11%.", "electronic_dielectric_constant": 3.74, "static_dielectric_constant": 5.91, "mean_born_charges_e": {"H": -0.44, "N": -2.41, "Si": 2.36}}, "notes_on_the_results": {"remarks": ["At this density 2 of the 6 melts ended with a large hole, or with no network that runs through the cell in all three directions, and are left out.", "The cells together hold free molecules, which a real film might lose: 4 H6Si2."]}, "run_times": ["r²SCAN+rVV10 relaxation, perturbation theory with a field and Allen–Feldman sums in our DFT code (154 atoms): 1,346 s on 16 vCPUs (AMD EPYC)."]}